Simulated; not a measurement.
{"formula": "La2MgIrO6", "space_group": "R-3", "property": "dielectric response", "method": {"name": "PBEsol+U (U = 2.5 eV on Ir) perturbation theory, at 0 K, in its magnetic order", "program": "dft", "known_error": "In our tests of PBEsol on magnetic insulators, nearly all with a U, the electronic permittivity was typically 17% above the measured one (17 crystals, whose mean errors ran from 5 to 40%), and the static one typically 15% off, mostly too high, and at worst by about 43% (19, many measured at room temperature), but no tested crystal had a moment on a 4d or 5d metal."}, "notes": ["HSE06, or a U, can also open a gap in a crystal that is really a metal, and an insulator's response then doesn't apply to it.", "The indices and the reflectance, at normal incidence, hold well below the gap and above the vibrations, and the polarisability is by Clausius and Mossotti's relation. A single permittivity is a mean over directions, and the single index and the reflectance follow from the mean electronic permittivity. The principal indices are listed lowest first, and the birefringence is their spread.", "Tensors have x along a and y in the plane of a and b.", "The listed frequencies are harmonic, at Γ and transverse, with each degenerate set given once. Stability away from Γ wasn't calculated.", "The static permittivity is for a cell that keeps its shape, so it leaves out any part from a piezoelectric strain.", "The remaining notes are on the crystal's structure and ground state.", "Without a U, r²SCAN can turn an insulating oxide or halide with moments into a metal.", "The magnetic orders were compared without spin–orbit coupling, which is strong on Ir, and can change which is lowest.", "r²SCAN can give a metal moments that are too large, or that the real one lacks, and can choose the wrong order."], "caution": "Some of these results are doubtful; see the notes after them.", "structure": {"cell": {"a": 5.669, "c": 13.288}, "sites": [["La", "6c", 0, 0, 0.2511], ["Mg", "3a", 0, 0, 0], ["Ir", "3b", 0, 0, 0.5], ["O", "18f", 0.0019, 0.4247, 0.2489]], "relaxed_in": "r²SCAN", "starting_structure": "a calculated one from the Alexandria database"}, "values": {"static_permittivity": 24.2, "electronic_permittivity": 7.18, "ionic_permittivity": 17.0, "refractive_index": 2.68, "principal_refractive_indices": [2.547, 2.652, 2.834], "birefringence": 0.288, "reflectance_below_the_gap": 0.208, "electronic_polarisability_Å3_per_formula_unit": 19.6, "static_permittivity_tensor": [[30.1, 4.1, 0.5], [4.1, 21.3, 1.1], [0.5, 1.1, 21.2]], "electronic_permittivity_tensor": [[7.75, 0.19, -0.56], [0.19, 6.9, 0.17], [-0.56, 0.17, 6.9]], "born_charges_e": [{"site": "La", "mean": 4.36, "tensor": [[4.3, 0.04, -0.16], [-0.16, 4.28, -0.06], [-0.01, -0.52, 4.51]]}, {"site": "Mg", "mean": 2.58, "tensor": [[2.54, 0.07, 0], [0.06, 2.52, -0.18], [-0.17, 0.26, 2.67]]}, {"site": "Ir", "mean": 3.0, "tensor": [[2.09, 0.3, -0.42], [0.13, 3.66, -0.43], [-0.5, 0.18, 3.25]]}, {"site": "O1", "mean": -2.31, "tensor": [[-2.59, 0.31, -0.09], [0.33, -2.3, 0.24], [0.07, 0.18, -2.04]]}, {"site": "O2", "mean": -2.44, "tensor": [[-1.71, -0.08, 0.07], [-0.09, -2.3, -0.33], [-0.01, -0.22, -3.31]]}, {"site": "O3", "mean": -2.4, "tensor": [[-2.33, -0.45, 0.38], [-0.17, -2.76, 0.46], [0.29, 0.34, -2.11]]}], "infrared_active_frequencies_cm-1": [107, 135, 152, 248, 264, 295, 336, 345, 366, 375, 381, 412, 579, 592, 625], "permittivity_that_each_adds": [6.22, 2.49, 2.18, 0.11, 0.59, 0.81, 0.43, 0.58, 0.19, 1.54, 0.77, 0.03, 0.4, 0.38, 0.31], "other_optical_frequencies_cm-1": [85, 99, 123, 161, 175, 301, 319, 320, 395, 516, 572, 709], "highest_polar_longitudinal_frequency_cm-1": 690}, "ground_state": {"method": "r²SCAN", "program": "dft", "energy_above_hull_meV_per_atom": 7, "magnetic_order": "ferromagnetic", "kind_of_order_is_decided_in_this_method": false}, "notes_on_the_results": {"notes": ["Those differ slightly, which adds to the error of any difference between the runs, and can by itself fail a check.", "In r²SCAN the gap is under 0.3 eV, so the crystal was relaxed again in PBEsol+U, with a U of 2.5 eV on Ir. These results are for that crystal, and the structure that is given is the one from which it began. The new cell is 1.2% smaller, with the space group P-1, and its gap on the k-mesh is 0.21 eV. Any axes, sites and symmetries in these results are that group's.", "The k-mesh may be coarse for the vibrations. It wasn't refined further, since a small error in their forces would change the static permittivity by under 4%.", "The least direct gap is only 0.43 eV in PBEsol+U, whose gaps are usually too narrow, so the electronic permittivity and the figures that grow with it may be too large. In our tests r²SCAN's ε∞ was 7% above measurement in GaAs, but 29% in Cu₂O, whose band edge has d states.", "Of the 17.0 that the ions add to the mean permittivity, 6.22 comes from the vibration at 107 cm⁻¹ (kinetic energy 50% La, 31% Ir and 19% O), 2.49 from that at 135 cm⁻¹ (49% La, 37% Ir and 13% O) and 2.18 from that at 152 cm⁻¹ (50% La, 38% Ir and 11% O). The polar vibrations' mean frequency, weighted by what each adds and taken over inverse squares, is 144 cm⁻¹.", "The lowest optical vibration's kinetic energy is 69% O and 31% La, and the highest one's 100% O.", "The crystal has no gap in r²SCAN, and a separate run found one of 1.21 eV in HSE06. That gap is without spin–orbit coupling, which could narrow or close it.", "With so narrow a gap the electronic permittivity can be far off.", "A separate calculation in HSE06, on the structure that is given, gave a mean electronic permittivity of 4.95. HSE06 was usually the nearer to measurement in our tests on magnets, so this record's electronic permittivity and indices may be too high by more than its known error says. But with so narrow a gap HSE06's can be far off too.", "The remaining notes are on the crystal's structure and ground state.", "The crystal lies 7 meV per atom above another structure of this formula, one from the Materials Project in space group P2_1/c.", "The magnetic order is undecided, since the lowest states are too close to rank with confidence.", "A distortion to a lower symmetry strains the crystal by up to 1.0% and shifts atoms by up to 0.05 Å, which is averaged out in the structure that is given."]}, "run_times": {"this_property": ["PBEsol+U single point, 9 runs (10 atoms, spin-polarised): from 9 s to 41 s (both of those: 80 k-points) on 4 vCPUs (Intel Xeon), summing to 2.3 min.", "PBEsol+U single point (10 atoms, 384 k-points, spin-polarised): 23 s on 16 vCPUs (Intel Xeon).", "PBEsol+U search for the lowest filling of the orbitals, 2 runs (10 atoms, 3×3×3 k-mesh, spin-polarised, light settings): 11 to 50 s each on 4 vCPUs (Intel Xeon).", "PBEsol+U relaxation, 2 runs (10 atoms, spin-polarised): 34 s (150 k-points, 11 steps) and 40 s (7×7×7 k-mesh, 2 steps) on 16 vCPUs (Intel Xeon).", "PBEsol+U single point (10 atoms, 48 k-points, spin-polarised, light settings): 51 s on 4 vCPUs (Intel Xeon).", "PBEsol+U single point with band energies, 3 runs (10 atoms, 7×7×7 k-mesh, spin-polarised): from 18 s (bands at 507 k-points) to 23 s (bands at 15 k-points) on 16 vCPUs (Intel Xeon), summing to 62 s.", "PBEsol+U DFPT Γ-point phonons, permittivity and Born charges with their ground state (10 atoms, 7×7×7 k-mesh, further k-points of its own for the field's response, spin-polarised): 6.0 min on 16 vCPUs (Intel Xeon).", "Together these used 2.6 vCPU-hours."]}}